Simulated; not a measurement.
{"formula": "Mg2Si", "space_group": "Fm-3m", "property": "the optical frequencies, with the atoms that move in each", "method": {"name": "lattice dynamics at Γ, starting from the crystal as relaxed in PBE", "program": "our DFT code", "run_in": "PBE", "as_run": ["Our DFT code calculated the vibrations at Γ by perturbation theory in PBE, for the relaxed crystal."], "in_general": "The harmonic frequencies at the zone centre of the primitive cell are calculated in the ground state's own method and magnetic order, for a metal or an insulator. They leave out the longitudinal shift, anharmonicity and the rest of the zone, so they can't show that a crystal is stable. Against 15 or more crystals' measurements, r²SCAN's and HSE06's highest frequency was typically 2 or 3% off, more if soft. Our DFT code gives the force constants, or VASP the forces on displaced atoms, from which our own scripts take them. The scripts impose the crystal's symmetry and the acoustic sum rule, and find the modes."}, "notes": ["Our DFT code calculated the vibrations at Γ by perturbation theory in PBE, for the relaxed crystal."], "structure": {"cell": {"a": 6.364}, "sites": [["Mg", "8c", 0.25, 0.25, 0.25], ["Si", "4a", 0, 0, 0]], "relaxed_in": "PBE", "starting_structure": "a measured one from the Crystallography Open Database"}, "values": {"lowest_optical_vibration_at_Γ_in_cm⁻¹": 255, "highest_vibration_at_Γ_without_the_longitudinal_shift_in_cm⁻¹": 272}, "notes_on_the_results": {"notes": ["Optical vibrations at Γ in cm⁻¹, each with the element that has the largest share of its kinetic energy: 255 (×3, 100% Mg), 272 (×3, 63% Si). In a polar crystal these are the transverse frequencies.", "Each element's frequency in cm⁻¹, if one of its atoms moved in every primitive cell, all in step, with the other atoms held, as a root mean square over sites and directions: Mg 215 and Si 217. The root mean square of all the frequencies at Γ, with the three acoustic ones as zero, is 215 cm⁻¹."]}, "run_times": {"this_calculation": ["Our DFT code, PBE DFPT Γ-point phonons with their ground state (3 atoms, 6×6×6 k-mesh): 3 s on 4 vCPUs (Intel Xeon)."]}}